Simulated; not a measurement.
{"formula": "AuSnSb2", "space_group": "Cmmm", "property": "optical response and colour of a metal", "method": {"name": "r²SCAN+rVV10", "program": "dft", "known_error": "In our tests on 21 metals, its reflectance near 633 nm missed the measured one by 4 percentage points in the median, but by 19 to 28 in copper, TiN and AuAl₂, and in an earlier test by 38 in VN."}, "notes": ["The spectrum is that of independent particles, without local fields or spin–orbit coupling. The free electrons' damping isn't calculated, but taken as 0.1 eV. The transitions between bands are smeared by 0.1 eV, and their lifetimes, which would smooth peaks and dips, are left out.", "A reflectance is a flat surface's at normal incidence, and the colour is that of its mirror reflection in daylight. They and ε are means over polarisations. The film is free-standing and has that mean ε, and the sunlight is AM1.5G. The sphere is far smaller than the wavelength, and a value for a range is a mean over photon energy.", "r²SCAN+rVV10 puts the filled d bands of Au too high, so any transitions from them begin too low, in a true metal by some tenths of an eV.", "The lowest plasmon is taken as the first energy at which ε₁ rises through zero with an ε₂ under 2, or under 5 if that zero is sharp. The strongest peak of energy loss can lie far higher. Over 8 eV ε₁ often grazes zero, so the plasmon can be many eV wide, and another zero could have counted. Its energy hasn't been tested against measurement."], "structure": {"cell": {"a": 5.904, "b": 8.298, "c": 4.148}, "sites": [["Au", "2a", 0, 0, 0], ["Sn", "2b", 0.5, 0, 0], ["Sb", "4j", 0, 0.2243, 0.5]], "relaxed_in": "r²SCAN+rVV10", "starting_structure": "a calculated one from the Alexandria database"}, "values": {"unscreened_plasma_energy_of_free_electrons_eV": 8.34, "least_unscreened_plasma_energy_over_polarisations_eV": 8.1, "polarisation_of_plasmon_and_onset": "none, as they are those of the mean ε", "lowest_plasmon_eV": 14.63, "interband_onset_eV": null, "reflectance_percent": {"450 nm": 85, "550 nm": 87, "633 nm": 87, "650 nm": 87}, "permittivity_at_633_nm": {"ε1": -36, "ε2": 17}, "interband_ε2": {"0.5 eV": 150, "0.75 eV": 78, "1 eV": 73, "1.25 eV": 46, "1.5 eV": 30, "2 eV": 15, "3 eV": 5.4, "5 eV": 3.2}, "plasmonic_quality_−ε1/ε2_at_633_nm": 2.1, "colour_CIELAB": {"L*": 95, "a*": 0, "b*": 1, "C*": 1}, "sunlight_absorbed_by_an_opaque_piece_percent": 13, "daylight_through_a_10_nm_film_percent": 17, "width_of_hyperbolic_range_eV": 0.0, "absorption_of_a_small_sphere_in_water_um2_per_um3": {"400 to 700 nm": 5.9, "700 to 1350 nm": 1.2}, "mean_interband_ε2_from_800_to_2500_nm": 67}, "ground_state": {"method": "r²SCAN+rVV10", "program": "dft", "energy_above_hull_meV_per_atom": 88, "magnetic_order": "none"}, "notes_on_the_results": {"notes": ["The free electrons' plasma energy is 8.34 eV (8.1 along a, 8.8 along b and 8.1 along c). With the transitions between bands, the lowest plasmon lies at 14.63 eV, where the mean ε₁ rises through zero and ε₂, with the free electrons' part, is 0.68.", "Up to 8 eV, the mean ε₂ of the transitions between bands has a local peak of 3.6 at 6.7 eV. It is already over 1 at 0.3 eV, the lowest energy that is looked at, so no onset is given. A clear window, in which it stays under 1 just above the plasmon, is looked for only where the plasmon lies under 5 eV.", "Between 0.5 and 5 eV, a small sphere of it in water absorbs with its most prominent peak at 4.76 eV, where its cross-section for each volume is 184 μm² per μm³ and ε is −3.6 + 2.3i for the polarisation that absorbs most. The sphere's plasmon needs ε₁ near −3.5 and a small ε₂.", "The remaining notes are on the crystal's structure and ground state.", "The crystal's relaxation began in space group P2/m with 4 atoms in the primitive cell, and ended within 0.03 Å of the higher symmetry of space group Cmmm."]}, "run_times": {"this_property": ["r²SCAN+rVV10 single point with independent-particle optics (4 atoms, 576 k-points, 144-point k-mesh for the optics, 63 bands, k·p interpolation between the k-points): 67 s on 4 vCPUs (AMD EPYC)."]}}